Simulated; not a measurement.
{"formula": "K2CaSi2O5(CO3)", "space_group": "P6_322", "property": "phonon spectrum", "method": {"name": "harmonic phonons by finite displacements in r²SCAN", "program": "The DFT code for the forces and phonopy 4.13 for the interpolation, with our own scripts for the force constants and sums", "known_error": "In our tests of r²SCAN on insulators without moments, the highest optical frequency at Γ, without any longitudinal shift, was typically 1.3% from the measured one (91 crystals) and the entropy at 298 K 1.2% (62), with nine in ten within about 6 and 4%, but one soft polar mode was 30% too low."}, "notes": ["The force constants are from frozen waves at 4 distinct wavevectors, on a superlattice that is at least 10 Å across.", "The LO–TO splitting is from Born charges and ε∞ found by perturbation theory with r²SCAN.", "The optical frequencies at Γ are without the shift of the longitudinal modes.", "The sums over the modes are given whether or not the crystal survives to each temperature, and leave out anharmonicity and thermal expansion.", "An instability between the calculated wavevectors could be missed, as could a weak one to a uniform strain.", "The Debye temperature is that of a Debye spectrum with the same mean frequency, and can lie far from the usual one, which rests on the sound waves.", "The dispersion's lines are in the reciprocal axes of the conventional cell, and run from Γ up to the wave that doubles the primitive cell. A point with * is interpolated, which is least sure for the lowest branches, and can make a real mode imaginary. At ζ = 0 the longitudinal modes have their shift for that direction.", "The remaining notes are on the crystal's structure and ground state.", "The gap in r²SCAN is typically 20 to 30% too narrow, by our tests."], "values": {"has_imaginary_modes": false, "highest_frequency_cm-1": 1542, "optical_frequencies_at_gamma_cm-1": [40, 40, 57, 57, 66, 66, 94, 94, 103, 115, 115, 126, 126, 132, 135, 135, 140, 148, 148, 149, 149, 157, 157, 174, 175, 175, 175, 175, 195, 201, 202, 221, 221, 221, 221, 266, 266, 266, 266, 267, 268, 283, 318, 378, 378, 378, 378, 477, 477, 477, 477, 489, 500, 515, 516, 713, 713, 713, 713, 718, 718, 718, 718, 863, 867, 974, 974, 974, 974, 1007, 1018, 1095, 1103, 1104, 1106, 1108, 1168, 1484, 1484, 1484, 1484], "highest_longitudinal_frequency_at_gamma_cm-1": 1531, "frequencies_at_zone_boundary_cm-1": {"A": [26, 26, 33, 33, 49, 49, 67, 67, 70, 70, 98, 98, 110, 110, 130, 130, 133, 133, 143, 143, 148, 148, 149, 149, 157, 157, 175, 175, 175, 175, 181, 181, 208, 208, 221, 221, 221, 221, 266, 266, 266, 266, 277, 277, 325, 325, 378, 378, 378, 378, 477, 477, 477, 477, 494, 494, 518, 518, 713, 713, 713, 713, 718, 718, 718, 718, 867, 867, 974, 974, 974, 974, 1018, 1018, 1103, 1103, 1107, 1107, 1167, 1167, 1484, 1484, 1484, 1484], "M": [65, 81, 83, 95, 101, 107, 110, 116, 116, 117, 120, 123, 129, 129, 135, 135, 137, 138, 145, 146, 146, 152, 164, 170, 174, 184, 193, 195, 201, 213, 230, 231, 231, 241, 242, 248, 253, 259, 260, 263, 275, 277, 288, 290, 337, 342, 379, 379, 380, 380, 389, 400, 438, 438, 477, 484, 580, 581, 686, 687, 712, 712, 727, 727, 752, 752, 862, 862, 972, 972, 1042, 1045, 1051, 1055, 1076, 1078, 1078, 1081, 1096, 1096, 1477, 1477, 1541, 1542], "L": [84, 84, 88, 88, 95, 95, 109, 109, 119, 119, 121, 121, 129, 129, 132, 132, 142, 142, 146, 146, 149, 149, 168, 168, 179, 179, 194, 194, 209, 209, 229, 229, 231, 231, 250, 250, 255, 255, 262, 262, 276, 276, 289, 289, 339, 339, 379, 379, 380, 380, 395, 395, 438, 438, 480, 480, 581, 581, 686, 686, 712, 712, 727, 727, 752, 752, 862, 862, 972, 972, 1043, 1043, 1054, 1054, 1076, 1076, 1080, 1080, 1096, 1096, 1477, 1477, 1542, 1542]}, "dispersion_cm-1": {"(ζ, 0, 0)": {"ζ = 0": [0, 0, 0, 40, 40, 57, 57, 66, 66, 94, 94, 103, 115, 115, 126, 130, 132, 135, 135, 140, 148, 148, 149, 157, 157, 161, 174, 175, 175, 175, 175, 195, 201, 202, 221, 221, 221, 259, 265, 265, 266, 267, 268, 270, 283, 318, 378, 378, 378, 389, 477, 477, 477, 489, 500, 515, 515, 516, 713, 713, 713, 714, 718, 718, 718, 727, 863, 867, 974, 974, 974, 1007, 1018, 1033, 1095, 1103, 1104, 1106, 1108, 1168, 1484, 1484, 1484, 1531], "ζ = 1/4*": [50, 64, 73, 89, 93, 94, 95, 99, 109, 113, 119, 121, 125, 128, 129, 136, 138, 142, 147, 148, 148, 155, 158, 162, 171, 174, 176, 177, 179, 180, 188, 196, 200, 208, 224, 224, 251, 253, 262, 263, 266, 275, 288, 295, 310, 313, 375, 375, 383, 385, 443, 446, 457, 464, 493, 498, 539, 549, 706, 708, 712, 713, 720, 721, 738, 740, 863, 863, 973, 973, 1024, 1026, 1036, 1043, 1083, 1093, 1094, 1095, 1102, 1108, 1480, 1480, 1528, 1538], "ζ = 1/2": [65, 81, 83, 95, 101, 107, 110, 116, 116, 117, 120, 123, 129, 129, 135, 135, 137, 138, 145, 146, 146, 152, 164, 170, 174, 184, 193, 195, 201, 213, 230, 231, 231, 241, 242, 248, 253, 259, 260, 263, 275, 277, 288, 290, 337, 342, 379, 379, 380, 380, 389, 400, 438, 438, 477, 484, 580, 581, 686, 687, 712, 712, 727, 727, 752, 752, 862, 862, 972, 972, 1042, 1045, 1051, 1055, 1076, 1078, 1078, 1081, 1096, 1096, 1477, 1477, 1541, 1542]}, "(ζ, ζ, 0)": {"ζ = 0": [0, 0, 0, 40, 40, 57, 57, 66, 66, 94, 94, 103, 115, 115, 126, 130, 132, 135, 135, 140, 148, 148, 149, 157, 157, 161, 174, 175, 175, 175, 175, 195, 201, 202, 221, 221, 221, 259, 265, 265, 266, 267, 268, 270, 283, 318, 378, 378, 378, 389, 477, 477, 477, 489, 500, 515, 515, 516, 713, 713, 713, 714, 718, 718, 718, 727, 863, 867, 974, 974, 974, 1007, 1018, 1033, 1095, 1103, 1104, 1106, 1108, 1168, 1484, 1484, 1484, 1531], "ζ = 1/3*": [65, 93, 93, 97, 107, 107, 113, 113, 117, 119, 119, 129, 129, 135, 136, 136, 137, 140, 165, 165, 176, 176, 184, 193, 201, 206, 206, 218, 218, 220, 221, 221, 233, 233, 235, 235, 247, 249, 250, 251, 256, 256, 264, 273, 347, 347, 353, 353, 386, 387, 432, 433, 448, 448, 455, 455, 618, 618, 618, 618, 716, 717, 723, 723, 785, 785, 862, 862, 976, 976, 1048, 1048, 1059, 1059, 1068, 1068, 1070, 1070, 1095, 1095, 1495, 1495, 1524, 1524], "ζ = 1/2": [65, 81, 83, 95, 101, 107, 110, 116, 116, 117, 120, 123, 129, 129, 135, 135, 137, 138, 145, 146, 146, 152, 164, 170, 174, 184, 193, 195, 201, 213, 230, 231, 231, 241, 242, 248, 253, 259, 260, 263, 275, 277, 288, 290, 337, 342, 379, 379, 380, 380, 389, 400, 438, 438, 477, 484, 580, 581, 686, 687, 712, 712, 727, 727, 752, 752, 862, 862, 972, 972, 1042, 1045, 1051, 1055, 1076, 1078, 1078, 1081, 1096, 1096, 1477, 1477, 1541, 1542]}, "(0, 0, ζ)": {"ζ = 0": [0, 0, 0, 40, 40, 57, 57, 66, 66, 94, 94, 103, 115, 115, 126, 126, 132, 135, 135, 148, 148, 148, 149, 149, 157, 157, 174, 175, 175, 175, 175, 195, 202, 208, 221, 221, 221, 221, 265, 265, 266, 266, 267, 283, 318, 333, 378, 378, 378, 378, 477, 477, 477, 477, 489, 500, 516, 519, 713, 713, 713, 713, 718, 718, 718, 718, 867, 867, 974, 974, 974, 974, 1018, 1018, 1103, 1104, 1106, 1108, 1166, 1168, 1484, 1484, 1484, 1484], "ζ = 1/4*": [15, 16, 34, 35, 44, 51, 53, 63, 74, 91, 92, 103, 108, 116, 126, 130, 133, 135, 137, 147, 148, 148, 149, 149, 157, 157, 175, 175, 175, 175, 176, 189, 206, 208, 221, 221, 221, 221, 265, 266, 266, 266, 270, 282, 320, 330, 378, 378, 378, 378, 477, 477, 477, 477, 490, 498, 517, 519, 713, 713, 713, 713, 718, 718, 718, 718, 867, 867, 974, 974, 974, 974, 1018, 1018, 1103, 1104, 1106, 1107, 1166, 1167, 1483, 1483, 1483, 1483], "ζ = 1/2": [26, 26, 33, 33, 49, 49, 67, 67, 70, 70, 98, 98, 110, 110, 130, 130, 133, 133, 143, 143, 148, 148, 149, 149, 157, 157, 175, 175, 175, 175, 181, 181, 208, 208, 221, 221, 221, 221, 266, 266, 266, 266, 277, 277, 325, 325, 378, 378, 378, 378, 477, 477, 477, 477, 494, 494, 518, 518, 713, 713, 713, 713, 718, 718, 718, 718, 867, 867, 974, 974, 974, 974, 1018, 1018, 1103, 1103, 1107, 1107, 1167, 1167, 1484, 1484, 1484, 1484]}}, "density_of_states": {"bin_width_cm-1": 100, "percent_of_modes": [6, 29, 18, 7, 7, 3, 2, 8, 2, 2, 11, 1, 0, 0, 2, 2]}, "mean_frequency_cm-1": 472, "mean_frequency_by_element_cm-1": {"K": 137, "Ca": 218, "Si": 594, "C": 1024, "O": 488}, "debye_temperature_of_the_mean_frequency_K": 906, "widest_gap_cm-1": 309, "branch_groups": [{"branches": 66, "range_cm-1": [0, 785], "kinetic_energy_percent": {"O": 56, "K": 18, "Si": 14}}, {"branches": 2, "range_cm-1": [862, 867], "kinetic_energy_percent": {"C": 78, "O": 22}}, {"branches": 6, "range_cm-1": [972, 1059], "kinetic_energy_percent": {"O": 74, "Si": 26}}, {"branches": 6, "range_cm-1": [1068, 1168], "kinetic_energy_percent": {"O": 81, "Si": 19}}, {"branches": 4, "range_cm-1": [1477, 1542], "kinetic_energy_percent": {"C": 72, "O": 28}}], "zero_point_energy_meV_per_atom": 87.8, "vibrational_free_energy_meV_per_atom": {"50 K": 88, "100 K": 86, "200 K": 76, "298 K": 59, "600 K": -24, "1000 K": -187}, "vibrational_entropy_J_per_K_mol_atoms": {"50 K": 1.4, "100 K": 5.4, "200 K": 13.3, "298 K": 19.4, "600 K": 33.0, "1000 K": 44.5}, "isochoric_heat_capacity_J_per_K_mol_atoms": {"50 K": 3.4, "100 K": 8.5, "200 K": 13.9, "298 K": 16.9, "600 K": 21.5, "1000 K": 23.5}, "isochoric_specific_heat_at_298_K_J_per_g_K": 0.755, "mean_on_site_force_constant_N_per_m": {"K": 47, "Ca": 128, "Si": 751, "C": 933, "O": 358}, "rms_displacement_along_one_axis_at_298_K_Å": {"K": 0.115, "Ca": 0.086, "Si": 0.075, "C": 0.087, "O": 0.115}, "rms_displacement_along_one_axis_at_0_K_Å": {"K": 0.059, "Ca": 0.048, "Si": 0.042, "C": 0.053, "O": 0.065}, "rms_displacement_by_axis_at_298_K_Å": {"K": {"c": 0.111, "perpendicular to c": 0.117}, "Ca": {"c": 0.082, "perpendicular to c": 0.088}, "Si": {"c": 0.078, "perpendicular to c": 0.074}, "C": {"c": 0.101, "perpendicular to c": 0.078}, "O": {"c": 0.131, "perpendicular to c": 0.106}}}, "structure": {"cell": {"a": 5.035, "c": 17.917}, "sites": [["K", "4e", 0, 0, 0.1296], ["Ca", "2c", "1/3", "2/3", 0.25], ["Si", "4f", "1/3", "2/3", 0.0337], ["C", "2d", "1/3", "2/3", 0.75], ["O", "4f", "1/3", "2/3", 0.1216], ["O", "6g", 0.4037, 0, 0], ["O", "6h", 0.8138, 0.6276, 0.25]], "relaxed_in": "r²SCAN", "starting_structure": "a calculated one from the Open Quantum Materials Database"}, "ground_state": {"method": "r²SCAN", "program": "dft", "energy_above_hull_meV_per_atom": 0, "magnetic_order": "none"}, "notes_on_the_results": {"notes": ["The zone's boundary is listed only where a wave doubles the cell. The softest mode there has 47% of its kinetic energy on O, 23% on Si and 20% on K, and moves the atoms mostly perpendicular to c. O moves furthest."]}, "run_times": {"this_property": ["r²SCAN single point (28 atoms, 72 k-points): 51 s on 4 vCPUs (Intel Xeon).", "r²SCAN single point, 70 runs: from 9 s (28 atoms, 72 k-points) to 72 s (56 atoms, 36 k-points) on 16 vCPUs, summing to 44 min.", "r²SCAN DFPT permittivity and Born charges with their ground state (28 atoms, 50 k-points, further k-points of its own for the field's response): 14 s on 16 vCPUs (AMD EPYC).", "phonopy, phonon spectrum and thermal properties from given force constants (28 atoms): 5 s on 4 vCPUs (AMD EPYC).", "phonopy, phonon density of states from given force constants (28 atoms): 3 s on 4 vCPUs (AMD EPYC).", "phonopy, phonon dispersion from given force constants (28 atoms): 2 s on 4 vCPUs (AMD EPYC).", "Together these used 12 vCPU-hours."]}}